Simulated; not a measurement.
{"fragment": "SiH2I", "formula": "SiH2I", "covered_by": "Co*, 24 in the cell, or 20.5 a nm²", "face": "CoSi(100)", "about": "Part of a network of reactions for the thermal atomic layer deposition of CoSi on itself. The slab was cut from the crystal at rev-vdW-DF2's lattice (a = 4.419 Å), and is 7.5 Å thick, with its lowest 50% of atoms held and Co and Si outermost. In rev-vdW-DF2 it had the lowest surface energy, by only 1 to 3%, of 29 endings of 6 low-index faces that aren't polar, each in its smallest cell, at chemical potentials midway between those of the film's equilibria with its two neighbouring solids. In rev-vdW-DF2's tests of this slab with Cl, CO and an adatom, a finer k-mesh than the energies' moved an energy of adsorption by up to 0.008 eV (0.5%), a wider cell (where the site was the same) by 0.005 eV (0.3%), and more held layers by 0.01 eV (0.7%), where the percentages are of those energies' mean size. The clean slab has no moment in rev-vdW-DF2, but r²SCAN+rVV10 has a magnetic state that is 20 meV an atom lower, which isn't used.", "method": "Plane-wave PAW DFT in our DFT code. rev-vdW-DF2 made the structures and vibrations, from starts that learned potentials proposed, and r²SCAN+rVV10, optB88-vdW and RPBE are single points on those structures. optB88-vdW is close kin to rev-vdW-DF2, so their agreement shows little. RPBE has no dispersion, so it binds large fragments too weakly, to the slab and to each other. A star marks what is adsorbed. Energies are electronic, with no zero-point energy unless they say so. PET-MAD ran with D3 dispersion. The slab is Co48Si48, with its lowest 48 atoms held, in a cell of 1.17 nm² by 25 Å, with a dipole correction. Its k-mesh is 2×2 shifted for structures and 3×3 for energies, which are extrapolated from a Gaussian smearing of 0.2 eV. Each energy had a search for lower electronic states. rev-vdW-DF2's also tested for a magnet, and the other methods have spin only where it found one. In a bond or a structure the slab's atoms are marked (s) and the layer's (l), and z is from the slab's highest atom under the layer alone. Atoms count as bonded within 1.22 times the sum of their covalent radii plus 0.1 Å, and hollows of different stacking aren't told apart. Wavenumbers are with the slab held still, so by the reduced mass the stretch of a bond to one of its atoms is too low, by up to about half where that atom is much the lighter. The layer is held still too, so the stretch of a heavy atom's bond to one of its light atoms can be several times too low. The layer serves as the surface. Its atoms stay near their places in the lowest arrangement found in which all touch the slab, and none of the slab's moves by over about 1.8 Å. Each energy is taken against that layer alone. Whatever the equation names is added to the whole layer. Whether such a layer would form, or last at a process's temperature, isn't tested here.", "the_layer_alone_in_rev-vdW-DF2": {"copies_by_their_bonds": {"Co to 1 Co and 1 Si": 12, "Co to 2 Co and 3 Si": 6, "Co to 3 Co and 2 Si": 6}, "contacts_of_bonding_length_between_copies": {"Co–Co": 72}}, "known_errors": ["Against 9 binding energies of H, O and small molecules on Ru, Rh and Ir, derived from measurements, the mean absolute error was 0.33 eV (29% of the mean size) in rev-vdW-DF2, 0.49 (43%) in r²SCAN+rVV10, 0.33 (29%) in optB88-vdW and 0.29 (25%) in RPBE. In rev-vdW-DF2, all of them were too strong. RPBE's error is mostly that of NH₃ and two alkanes, which it binds too weakly or not at all. In rev-vdW-DF2, 7 differences between them of over 0.2 eV (0.61 on average) were 25% off, and 100% had the right sign. So rev-vdW-DF2 missed our pass mark (0.2 eV and 25%, with differences under 50% off and 85% right in sign). Trends between faces are barely tested. No measured case had a halogen, a precursor or a large ligand, or was on Mo or a compound.", "That check is of clean faces. Among spectators only two values were checked, water's binding among O on Ru and CO's barrier to burning among O on Rh (with 0.44 of a layer, against the measured 0.5), and the mean absolute error was 0.18 eV (20% of the mean size) in rev-vdW-DF2, 0.33 (37%) in r²SCAN+rVV10, 0.18 (21%) in optB88-vdW and 0.27 (30%) in RPBE. These are too few for a pass.", "A lower arrangement may exist. A fragment that is no step's reactant has seldom had such a start.", "Of 161 random states and tops on covered faces, a search twice as long from another seed found one lower by over 0.1 eV for 29 (18%), by 1.12 eV at most, and only a higher one for 25. It found one for 1 of the 2 that had none.", "In 14 random cases with no spin in the narrower cells, VASP's r²SCAN+rVV10 gave the saddles' heights over their two ends within 0.008 eV of this program's on average (1.0% of their mean size), and 0.04 eV at worst."], "search": "The learned potential PET-MAD relaxed 40 starts, and then 16 changes to the lowest. Another learned potential relaxed the lowest again, with more starts. DFT relaxed 3 of the proposed structures.", "reaction": "SiH4(g) + HI(g) → SiH2I* + 1.5 H2(g)", "its_energy_eV": {"covered": {"rev-vdW-DF2": -3.19, "optB88-vdW": -3.02, "RPBE": -2.17, "signs": "agree"}, "clean": {"rev-vdW-DF2": -2.73, "r²SCAN+rVV10": -3.03, "optB88-vdW": -2.54, "RPBE": -1.78}}, "rise_from_the_clean_face_eV": {"rev-vdW-DF2": -0.46, "optB88-vdW": -0.48, "RPBE": -0.38, "range": "0.10 eV, 23% of their mean size (0.02 eV without RPBE)", "signs": "agree"}, "in_rev-vdW-DF2": {"bonded": "Si to 5 Co; H to 1 Co (×2); I to 1 Co", "bonded_on_the_clean_face": "Si to 2 Co and 2 Si; H to 1 Co; I to 1 Co and 1 Si", "bonds_to_the_slab_Å": {"Si1–Co(l)": [2.25, 2.25, 2.36, 2.52, 2.52], "H2–Co(l)": [1.63], "H3–Co(l)": [1.71], "I4–Co(l)": [2.72]}, "own_bonds_Å": {"Si1–H2": 1.7, "Si1–H3": 1.66, "Si1–I4": 2.58}, "bader_charge_e": -0.09, "bader_charges_e": {"Si1": 1.24, "H2": -0.46, "H3": -0.52, "I4": -0.35}, "work_function_eV": {"the_layer_alone": 5.01, "with_it": 4.82}, "moment_of_the_cell_μB": {"the_layer_alone": 41.32, "with_it": 39.59}, "wavenumbers_cm-1": "26 44 93 206 261 359 411 573 880 958 1409 1487", "structure_Å": "Si1 0.00 0.00 3.17; H2 -0.65 1.47 3.72; H3 1.53 0.23 3.77; I4 -1.00 -1.58 4.94; Co(l) -1.12 -2.07 2.27; Co(l) 1.98 0.90 2.26; Co(l) -0.49 1.96 2.18; Co(l) -1.78 0.17 1.39; Co(l) 0.48 -0.73 1.09"}, "doubts": ["Some of these results are doubtful; see the notes after them."], "notes_on_the_results": {"doubts": ["SiH2I* has a moment, but r²SCAN+rVV10 would make the whole slab a magnet. So that method ran without spin, and its energy includes rev-vdW-DF2's change with spin, of -4.38 eV.", "In rev-vdW-DF2 1 of 3 starts of SiH2I* didn't stay as they were. The lowest of those became SiH* + H* + I*, 1.38 eV below the given state, which may be short-lived.", "The layer alone has a moment, but r²SCAN+rVV10 would make the whole slab a magnet. So that method ran without spin, and its energy includes rev-vdW-DF2's change with spin, of -4.89 eV."]}, "run_times": ["a search for a fragment's layers with the learned potential PET-MAD (124 atoms): 4,373 s on 16 vCPUs (AMD EPYC).", "anneals by molecular dynamics, and relaxations with a learned potential, and not DFT (120 atoms): 119 s on one shared H100.", "relaxations with a learned potential, and not DFT, 2 runs (120 to 124 atoms): 2 to 18 s each on one shared H100.", "rev-vdW-DF2 relaxation of a slab in our DFT code, 8 runs (120 to 124 atoms): 268 to 2,088 s each on 16 vCPUs (AMD EPYC, Intel Xeon).", "rev-vdW-DF2 single point on a slab in our DFT code, with a search for lower electronic states, 3 runs (120 to 124 atoms): 233 to 279 s each on 32 vCPUs (AMD EPYC).", "a search for a fragment's poses with the learned potential PET-MAD (124 atoms): 466 s on 16 vCPUs (AMD EPYC).", "r²SCAN+rVV10 single point on a slab in our DFT code, with a search for lower electronic states, 2 runs (120 to 124 atoms): 279 to 460 s each on 16 vCPUs (AMD EPYC, Intel Xeon).", "rev-vdW-DF2 single point on a slab in our DFT code, with a search for lower electronic states, 3 runs (120 to 124 atoms): 121 to 205 s each on 16 vCPUs (AMD EPYC, Intel Xeon).", "optB88-vdW single point on a slab in our DFT code, with a search for lower electronic states, 2 runs (120 to 124 atoms): 275 to 328 s each on 32 vCPUs (AMD EPYC, Intel Xeon).", "RPBE single point on a slab in our DFT code, with a search for lower electronic states, 2 runs (120 to 124 atoms): 538 to 1,202 s each on 32 vCPUs (AMD EPYC, Intel Xeon).", "rev-vdW-DF2 force constants of an adsorbate by finite differences in our DFT code (124 atoms): 1,173 s on 16 vCPUs (AMD EPYC)."]}